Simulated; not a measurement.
{"formula": "Ag6AlF12", "space_group": "R-3", "property": "relaxed structure and formation energy", "method": {"name": "r²SCAN", "program": "dft", "known_error": "On oxides and halides in our tests, it missed measured formation enthalpies by 0.07 eV per atom and volumes by 1% on average. Its competing phases and elements may have used any of our builds. Put on one zero, their energies agreed within 0.13 meV per atom in nine of ten, but about one magnetic run in fifty ended in another state."}, "notes": ["A learned potential took the relaxation's first steps, and DFT finished it. No distortion of lower symmetry was looked for, except any that an order of spins or orbitals brings, so the crystal may be unstable against one.", "The hull is built from a list of measured and predicted phases of these elements, in the same method. Most of those were relaxed by a learned potential and then loosely by DFT, which in a few left the potential's cell as it was.", "In our tests the cohesive energies of 22 transition metals missed by 0.4 eV per atom on average, and a compound carries its elements' errors in proportion.", "A label such as F1 counts that element's sites, in the structure's order.", "The formation energy is relative to fcc Ag, fcc Al and F₂ molecules.", "Our list of phases has no other structure of this formula, so none was compared.", "Without a U, r²SCAN can turn an insulating oxide or halide with moments into a metal.", "r²SCAN can give a metal moments that are too large, or that the real one lacks, and can choose the wrong order."], "caution": "Some of these results are doubtful; see the notes after them.", "values": {"formation_energy_eV_per_atom": -1.815, "energy_above_hull_meV_per_atom": 10, "cohesive_energy_eV_per_atom": 3.47, "band_gap_eV": 0.0, "states_at_fermi_level_per_eV_per_atom": 0.21, "unenhanced_sommerfeld_coefficient_mJ_per_K2_per_mol_of_atoms": 0.49, "density_g_per_cm3": 5.69, "volume_Å3_per_atom": 13.87, "magnetic_order": "ferromagnetic", "kind_of_order_is_decided_in_this_method": false, "net_moment_μB_per_formula_unit": 3.0, "dimensions_of_bonding": 3, "is_polar": false, "nearest_neighbours_Å": {"Al–F": 1.82, "Ag–F": 2.17}, "neighbours": {"Ag": "7 F at 2.17 to 2.67 Å", "Al": "6 F at 1.82 Å [AlF₆ octahedron]", "F1": "4 Ag (3 at 2.17 to 2.31 and 1 at 2.61 Å)", "F2": "1 Al at 1.82 Å and 3 Ag (1 at 2.40, 1 at 2.49 and 1 at 2.67 Å)"}, "shortest_distances_of_other_pairs_Å": {"Ag–Al": 3.49, "Ag–Ag": 3.49}, "lowest_mixture_of_other_formulas": [{"formula": "Ag2AlF5", "space_group": "Immm", "share_of_atoms": 0.421, "formation_energy_eV_per_atom": -2.545, "structure_is_from": "Alexandria"}, {"formula": "AgF2", "space_group": "Pbca", "share_of_atoms": 0.395, "formation_energy_eV_per_atom": -1.328, "structure_is_from": "the Materials Project"}, {"formula": "Ag3F4", "space_group": "I-42d", "share_of_atoms": 0.184, "formation_energy_eV_per_atom": -1.241, "structure_is_by_analogy": true}], "energy_above_that_mixture_meV_per_atom": 10}, "structure": {"cell": {"a": 9.65, "c": 9.801}, "sites": [["Ag", "18f", 0.0482, 0.2598, 0.6595], ["Al", "3a", 0, 0, 0], ["F", "18f", 0.0328, 0.2224, 0.3948], ["F", "18f", 0.0678, 0.1792, 0.8971]], "relaxed_in": "r²SCAN", "before_relaxation": {"source": "a calculated one from the Alexandria database", "space_group": "R-3", "cell": {"a": 9.81, "c": 10.167}, "sites": [["Ag", "18f", 0.0471, 0.2575, 0.6645], ["Al", "3a", 0, 0, 0], ["F", "18f", 0.0317, 0.2207, 0.392], ["F", "18f", 0.0677, 0.1787, 0.8995]]}}, "notes_on_the_results": {"notes": ["The states at the Fermi level are averaged over about 0.1 eV. Its bands overlap so little that this average may be what gives it most of them, so they and the Sommerfeld coefficient are only rough.", "Through its 7 F, Ag shares edges with 8 Ag and 1 Al, and corners with 2 Ag and 1 Al. Through its 6 F, Al shares edges with 6 Ag, and corners with 6 Ag.", "The relaxed crystal is itself among the listed phases, one from Alexandria.", "The magnetic order is undecided, since the lowest states are too close to rank with confidence.", "It has no gap, as the valence and conduction bands overlap, by at least 0.04 eV."]}, "run_times": {"relaxation_and_ground_state": ["The learned potential PET-MAD, first guess at the structure, which DFT may not use (19 atoms): 17 s on 4 vCPUs (AMD EPYC).", "r²SCAN single point, 8 runs (19 atoms): from 11 s (128 k-points, spin-polarised, light settings) to 4.6 min (5×5×5 k-mesh, spin-polarised, light settings) on 4 vCPUs, summing to 10 min.", "r²SCAN single point, 3 runs (spin-polarised, light settings): from 9 s (38 atoms, 4×4×4 k-mesh) to 42 s (76 atoms, 32 k-points) on 16 vCPUs (AMD EPYC), summing to 65 s.", "r²SCAN single point (19 atoms, 5×5×5 k-mesh, spin-polarised, light settings): 4 s on one H100 GPU.", "r²SCAN relaxation, 4 runs (spin-polarised): from 19 s (19 atoms, 160 k-points, 8 steps) to 41 s (38 atoms, 162 k-points, 5 steps) on 16 vCPUs, summing to 1.8 min.", "r²SCAN relaxation (19 atoms, 160 k-points, spin-polarised, 2 steps): 3 s on one H100 GPU.", "r²SCAN single point (19 atoms, 5×5×5 k-mesh, spin-polarised, light settings): 3.5 min on 4 vCPUs (Intel Xeon 6975P-C).", "r²SCAN single point (19 atoms, 5×5×5 k-mesh, spin-polarised, light settings): 4.3 min on 16 vCPUs (AMD EPYC).", "r²SCAN single point, with its SCF unconverged (19 atoms, 5×5×5 k-mesh, spin-polarised, light settings): 9.6 min on 4 vCPUs (AMD EPYC 9R45).", "r²SCAN single point with band energies (19 atoms, 324 k-points, bands at 172 k-points, spin-polarised): 4 s on one H100 GPU.", "r²SCAN single point with band energies, 3 runs (19 atoms, 324 k-points, spin-polarised): from 13 s (bands at 28 k-points) to 26 s (bands at 19 k-points) on 16 vCPUs, summing to 57 s.", "Together these used 3.8 vCPU-hours and 11 s of an H100."]}}